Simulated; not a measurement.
{"formula": "C5H3NO5", "space_group": "C2/c", "property": "band gap", "method": {"name": "HSE06, without phonons or spin–orbit coupling, but for the values that name the coupling", "program": "dft"}, "notes": ["Coordinates of k are in the reciprocal axes of the conventional cell."], "values": {"band_gap_eV": 3.3, "gap_type": "direct", "valence_top_at": "zone-boundary point k = (1, 0, 0)", "conduction_bottom_at": "zone-boundary point k = (1, 0, 0)", "least_direct_gap_eV": 3.3, "band_gap_with_spin_orbit_eV": 3.3}, "structure": {"cell": {"a": 21.139, "b": 5.628, "c": 10.333, "beta": 108.18}, "sites": [["C", "8f", 0.0561, 0.2263, 0.1071], ["C", "8f", 0.0995, 0.398, 0.198], ["C", "8f", 0.1259, 0.3941, 0.3372], ["C", "8f", 0.1607, 0.2916, 0.7529], ["C", "8f", 0.1661, 0.4019, 0.8738], ["H", "8f", 0.0078, 0.1473, 0.9243], ["H", "8f", 0.1177, 0.2593, 0.4043], ["H", "8f", 0.195, 0.3436, 0.9741], ["O", "8f", 0.0379, 0.2787, 0.9776], ["O", "8f", 0.0403, 0.0454, 0.157], ["O", "8f", 0.1205, 0.4076, 0.6447], ["O", "8f", 0.1773, 0.0118, 0.6078], ["O", "8f", 0.23, 0.018, 0.3252], ["N", "8f", 0.1912, 0.0825, 0.7261]], "relaxed_in": "r²SCAN+rVV10", "starting_structure": "a measured one from the Crystallography Open Database"}, "ground_state": {"method": "r²SCAN+rVV10", "program": "dft", "energy_above_hull_meV_per_atom": 466, "band_gap_eV": 2.53, "magnetic_order": "none"}, "notes_on_the_results": {"notes": ["Spin–orbit coupling doesn't change the gap in r²SCAN on this structure, and so is taken not to change HSE06's.", "The remaining notes are on the crystal's structure and ground state.", "Its volume ends 5% smaller than in the measured structure from which it began. The calculation leaves out thermal and zero-point expansion."]}, "run_times": {"this_property": ["HSE06 single point with band energies (56 atoms, 16 k-points, bands at 1 k-point): 5.2 min on 16 vCPUs (AMD EPYC).", "r²SCAN single point, 2 runs (56 atoms): 12 s (16 k-points) and 21 s (80 k-points) on 16 vCPUs.", "r²SCAN single point with band energies, 2 runs (56 atoms, 16 k-points): 24 s (bands at 21 k-points) and 35 s (bands at 49 k-points) on 16 vCPUs (AMD EPYC).", "r²SCAN+SOC single point with band energies (56 atoms, 16 k-points, with a search for the band edges): 36 min on 16 vCPUs (AMD EPYC).", "Together these used 11 vCPU-hours.", "Of these, the runs added for a study of the band edges with spin–orbit coupling used 10 vCPU-hours."]}}